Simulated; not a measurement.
{"formula": "Rb2PbGeBr6", "space_group": "P2_1/c", "property": "electric field gradients and quadrupole couplings", "method": {"name": "r²SCAN+rVV10", "program": "dft", "known_error": "In our tests on 74 crystals, 83 quadrupole couplings of various elements lay typically 10% from the measured ones, and within 25% four times in five, though small ones can be far off."}, "notes": ["The gradients are for atoms at rest. Vzz is the tensor's principal value of largest size. A coupling is the size of eQVzz/h, for the isotope's tabulated quadrupole moment Q (Stone, IAEA, INDC(NDS)-0833, 2021). A site's number counts its element's sites in the structure's order.", "Spin–orbit coupling is left out, which can move the gradients at and beside Pb. In our tests it moved some heavy elements' by next to nothing, and Bi's in Bi₂Se₃ by over half.", "We haven't compared a gradient at Pb with measurement, so the known error doesn't cover it.", "The remaining notes are on the crystal's structure and ground state.", "Without spin–orbit coupling, the gap in r²SCAN+rVV10 of a compound of Pb, Bi or Po can be far wider than the real one, as it is in PbTe and Bi₂Te₃.", "With spin–orbit coupling a gap in r²SCAN+rVV10 is usually too narrow, so it needn't be nearer the real one than the gap without."], "values": {"sites": {"Rb": {"Vzz_1e21_V_per_m2": -1.29, "asymmetry": 0.29, "isotope": "87Rb", "quadrupole_coupling_size_MHz": 4.17, "highest_NQR_line_MHz": 2.11}, "Pb": {"Vzz_1e21_V_per_m2": 2.15, "asymmetry": 0.27}, "Ge": {"Vzz_1e21_V_per_m2": 0.61, "asymmetry": 0.35, "isotope": "73Ge", "quadrupole_coupling_size_MHz": 2.89, "highest_NQR_line_MHz": 0.476}, "Br1": {"Vzz_1e21_V_per_m2": 23.0, "asymmetry": 0.21, "Vzz_axis": "towards a neighbouring Ge", "isotope": "79Br", "quadrupole_coupling_size_MHz": 172, "highest_NQR_line_MHz": 86.4}, "Br2": {"Vzz_1e21_V_per_m2": 22.1, "asymmetry": 0.04, "Vzz_axis": "at 15° to its shortest bond (to Ge)", "isotope": "79Br", "quadrupole_coupling_size_MHz": 165, "highest_NQR_line_MHz": 82.4}, "Br3": {"Vzz_1e21_V_per_m2": 22.2, "asymmetry": 0.02, "Vzz_axis": "towards a neighbouring Ge", "isotope": "79Br", "quadrupole_coupling_size_MHz": 165, "highest_NQR_line_MHz": 82.7}}}, "structure": {"cell": {"a": 7.606, "b": 8.12, "c": 13.493, "beta": 124.11}, "sites": [["Rb", "4e", 0.2814, 0.0803, 0.7516], ["Pb", "2a", 0, 0, 0], ["Ge", "2d", 0.5, 0, 0.5], ["Br", "4e", 0.1686, 0.0138, 0.2597], ["Br", "4e", 0.2411, 0.6858, 0.0435], ["Br", "4e", 0.3652, 0.2053, 0.0445]], "relaxed_in": "r²SCAN+rVV10", "starting_structure": "a calculated one from the Alexandria database"}, "ground_state": {"method": "r²SCAN+rVV10", "program": "dft", "energy_above_hull_meV_per_atom": 27, "magnetic_order": "none"}, "notes_on_the_results": {"notes": ["By Löwdin's projections, Br1's p orbital along the axis of Vzz holds 1.64 electrons, and the two across it 1.92 each on average; Br2's p orbital along the axis of Vzz holds 1.65 electrons, and the two across it 1.92 each on average; Br3's p orbital along the axis of Vzz holds 1.65 electrons, and the two across it 1.92 each on average. These counts move charge from anions to cations, so they compare only between sites with like neighbours, and to about 0.03 electron. In our tests such counts followed large changes of a gradient, but not always those of about 10%."]}, "run_times": {"this_property": ["r²SCAN+rVV10 single point with electric field gradients (20 atoms, 60 k-points): 29 s on 16 vCPUs (Intel Xeon).", "r²SCAN+rVV10 single point (20 atoms, 60 k-points): 27 s on 16 vCPUs (Intel Xeon).", "Together these used 15 vCPU-minutes."]}}